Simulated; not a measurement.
{"property": "capture of carriers at a defect's level", "host": "α-Al₂O₃", "formula": "Al2O3", "space_group": "R-3c", "defect": "C on a site of Al next to Zn on a site of Al", "symbol": "C_Al–Zn_Al", "level": "(-2/-3)", "method": "Every value is calculated by DFT, and not measured, in our plane-wave PAW DFT code. Each is under its method's name: the screened hybrid HSE06; DD-r²SCAN, which is r²SCAN with a share of 1/ε∞ = 0.322 of unscreened exact exchange; the middle-range hybrid HISS; or plain r²SCAN, whose gap is too narrow. The cell has 190 sites, on r²SCAN's lattice, with one mean-value k-point and smooth cutoffs centred on 510 eV (HSE06 and HISS) and 540 eV (DD-r²SCAN and r²SCAN). Each charge's start came from a search of many sites, shapes and spins in r²SCAN and HSE06, on an earlier build. HSE06 relaxed those starts. To find two states that a downhill path joins, one charge's structure is then given the other charge and relaxed. Each method relaxed both states at those spins, and followed each along the line through the minima, with closed shells kept unpolarised. Lower electronic states were searched for at both minima's structures, and not at the other points. The points take a looser SCF tolerance than the default, which moved a test's energy by under 0.2 meV. Where the carrier leaves its orbital on the defect, the difference of the two curves is extended as a straight line. Levels have Kumagai and Oba's correction (Phys. Rev. B 89, 195205), and count from that method's own band edges. The ions beyond the cell are added, as a second vibration that a point charge displaces, to the relaxation energies, Huang–Rhys factors, light, barriers and cross-sections. Cross-sections follow Alkauskas, Yan and Van de Walle (Phys. Rev. B 90, 075202), on each method's anharmonic curves. All take HSE06's electron–phonon coupling with the bands within 26 meV of the edge, uncorrected for the cell's charge, and a point charge's Sommerfeld factor at HSE06's harmonic mean mass. That analysis is by our own code. There is no spin–orbit coupling, dispersion term, vibrational entropy or narrowing of the gap by vibrations.", "lab_check": {"result": "This kind missed most of the marks that were set before it was compared with measurements. Only its levels passed. The figures are HSE06's, mostly for Si, Ge and GaN, and no gate oxide or silicon nitride was checked.", "levels": "Passed in HSE06 and DD-r²SCAN, and missed in the other two. 55 of 57 were found, and missed by 0.13 eV on average (10% of the gap), and by up to 0.67. DD-r²SCAN's missed by 0.13, HISS's by 0.18 and r²SCAN's by 0.28. Differences within a host missed by 0.14 eV, which is 90% of their mean size, though those over 0.2 eV had the right sign in 93% of pairs. The only three in oxides (Ga₂O₃ and ZnO) were all about 0.4 eV too shallow (34 to 71% of their depth). HSE06's gaps of GaN and AlN are 8% too narrow, and the other hybrids' 5 to 16% too wide. Oxides' gaps may be further off.", "relaxation_energies": "Missed. 20 were too large by 0.17 eV on average (53% of the measured mean), as an offset and not a factor, and the other hybrids' were larger still. In GaN about 0.07 eV of that comes from how the measured ones are defined. Changes within a host were good to 28%, and those over 0.1 eV had the right sign in 96% of pairs. Ten phonon energies were 37% too low, largely as they leave out the ions beyond the cell.", "light": "Missed. All 16 energies were too low, by 0.45 eV on average (17%; DD-r²SCAN's missed by 12% and HISS's by 11%) and by up to 1.3 in ZnO, though changes over 0.2 eV within a host all had the right sign. Ten widths in GaN were within 11% on average, but their order was unreliable.", "cross_sections": "Missed badly. 30 of 44 got a value. The 16 that release under three times their relaxation energy were off by a median factor of 10, and by up to 10⁵. The other 14 were off by a median factor of about 6,000, and by up to 10¹⁰ or more, nearly all too low, as were all 7 at attractive centres.", "barriers": "Missed. The cross-sections' own had a value for only 11, which missed by 0.02 eV on average, or as much as their size. Of the 16 classical barriers on the curves, 8 were under 0.1 eV, and the rest were 0.12 to 2.3 eV. So a high barrier or a small cross-section here doesn't show that the real capture is slow."}, "known_error": "A random sample, of 69 levels of 25 defects, was repeated in HSE06 in a cell about twice as large, at one k-point. In gaps over 2 eV the levels moved by 0.3% of the gap on average, the relaxation energies by 1.5% of their mean and the barriers by 5% of theirs. In narrower gaps those were 1.3%, 7% and 27%, the last mostly in a few cases. Cross-sections typically moved under twofold, but at worst by over 10⁵ (in Ge). By the later, fuller set of those repeats, about one in nine distances between the minima, and one in seven Huang–Rhys factors, moved by 10% or more. Searching 26 crossings in all coordinates changed their barriers by about 20% of their mean, and lowered 5 by over 0.1 eV. In a small cell, VASP's HSE06 repeated 172 sums of the two relaxation energies to 0.3% of their mean in the wider gaps, and to 0.5% in the narrower. In one more it ended in another electronic state, and was 55% higher. A barrier that rests on an extended curve is rough. Searching 61 defects again, with three times the random moves, found a lower state at 7 of their 183 stable charges (4%).", "definitions": "Q is the mass-weighted distance along the straight line from the higher charge's minimum (x = 0) to the lower's (x = 1). A charge's relaxation energy is its energy at the other's structure above its own minimum. Its phonon energy is from the cell's curvature along Q about that minimum, and its Huang–Rhys factor counts the phonons in its relaxation. A barrier on the curves is the least classical energy at which the two states meet, with the carrier at its band's edge. Tunnelling or a crossing off the line can make a real activation energy far lower, and a repulsive centre's field adds to it. Marcus's is (released − λ)²/4λ, for the mean relaxation energy λ, where the two are within twofold. A capture is inverted if it releases more than the final charge's relaxation energy. Light's energies are vertical ones, between the level and that band's edge. They're given where they lie in the gap and both charges keep the carrier on the defect, and don't show that it glows. A width is at half height, for a Gaussian. It takes one vibration along the line for all those in the cell, and so is narrower than they would give wherever soft and stiff ones both take part. A cross-section is for direct capture by many phonons alone, into one final structure, and is the coefficient over √(3kT/m), with the density-of-states mass. It leaves out capture through excited or hydrogen-like states, other vibrations, Auger capture and light, so a real one can be far larger. The carrier is taken to be in its band, though many oxides trap holes by themselves. A host's atom between the sites, with an empty site beside it, has sometimes just swung aside by about 1 Å, with its bonds whole. A small v is a vacancy.", "notes_with_values_in_HSE06_unless_they_name_another_method": ["Some of these results are doubtful; see the notes after them."], "band_gap_eV": {"HSE06": 8.11, "DD-r²SCAN": 10.15, "HISS": 9.45, "r²SCAN": 7.15}, "level_above_valence_band_eV": {"HSE06": 5.12, "DD-r²SCAN": 6.07, "HISS": 5.71, "r²SCAN": 4.33}, "distance_between_the_minima_u½Å": {"HSE06": 2.32, "DD-r²SCAN": 2.43, "HISS": 2.42, "r²SCAN": 2.03}, "longest_move_of_an_atom_Å": {"HSE06": 0.46, "DD-r²SCAN": 0.47, "HISS": 0.47, "r²SCAN": 0.42}, "part_of_each_relaxation_energy_from_ions_beyond_the_cell_eV": 0.39, "states": [{"charge": -2, "net_spin_μB": 0, "structure_in_HSE06": "One O lies between the sites, with 1 C at 1.12 Å, 6 O at 2.24 to 2.82 Å, 2 Al at 2.50 to 2.80 Å and 1 Zn at 2.65 Å. One C lies 0.63 Å from a 4-fold site of O, with 1 O at 1.12 Å and 1 Al at 2.01 Å. One Zn lies on a 6-fold site of Al, with 5 O at 1.89 to 2.18 Å. A 6-fold site of Al is empty, 1.28 Å from the O, 1.39 Å from the C and 3.67 Å from the Zn.", "relaxation_energy_eV": {"HSE06": 1.64, "DD-r²SCAN": 1.82, "HISS": 1.85, "r²SCAN": 1.42}, "phonon_energy_meV": {"HSE06": 63, "DD-r²SCAN": 69, "HISS": 69, "r²SCAN": 56}, "Huang_Rhys_factor": {"HSE06": 24.0, "DD-r²SCAN": 24.0, "HISS": 25.0, "r²SCAN": 22.0}}, {"charge": -3, "net_spin_μB": 1, "structure_in_HSE06": "One O lies between the sites, with 1 C at 1.17 Å, 7 O at 2.28 to 2.83 Å, 3 Al at 2.63 to 2.78 Å and 1 Zn at 2.67 Å. One C lies on a 4-fold site of O, with 1 O at 1.17 Å and 2 Al at 2.01 to 2.06 Å. One Zn lies on a 6-fold site of Al, with 5 O at 1.91 to 2.19 Å and 1 C at 2.38 Å. A 6-fold site of Al is empty, 1.14 Å from the O, 1.75 Å from the C and 3.65 Å from the Zn. Only an atom's twelve nearest neighbours are counted, and others may be as near as the last.", "relaxation_energy_eV": {"HSE06": 2.52, "DD-r²SCAN": 2.7, "HISS": 2.71, "r²SCAN": 2.16}, "phonon_energy_meV": {"HSE06": 87, "DD-r²SCAN": 92, "HISS": 93, "r²SCAN": 80}, "Huang_Rhys_factor": {"HSE06": 28.0, "DD-r²SCAN": 29.0, "HISS": 29.0, "r²SCAN": 26.0}}], "electron_capture": {"reaction": "C_Al–Zn_Al(-2) + e⁻ → C_Al–Zn_Al(-3)", "centre": "repulsive", "energy_released_eV": {"HSE06": 3.0, "DD-r²SCAN": 4.07, "HISS": 3.74, "r²SCAN": 2.82}, "barrier_on_the_curves_eV": {"HSE06": 0.06, "r²SCAN": 0.08}, "Marcus's_barrier_eV": {"HSE06": 0.1, "DD-r²SCAN": 0.36, "HISS": 0.23, "r²SCAN": 0.15}, "emitted_light_eV": {"HSE06": 0.48, "DD-r²SCAN": 1.37, "HISS": 1.02, "r²SCAN": 0.66}, "its_width_at_0_K_eV": {"DD-r²SCAN": 0.65, "HISS": 0.65}, "absorbed_light_that_frees_the_carrier_eV": {"HSE06": 4.64, "DD-r²SCAN": 5.89, "HISS": 5.58, "r²SCAN": 4.24}, "direct_multiphonon_cross_section_at_300_K_cm²": {"HSE06": 8.5e-21, "DD-r²SCAN": 2.6e-24, "HISS": 1.1e-22, "r²SCAN": 3.8e-21}, "its_range_among_the_hybrids_in_decades": 3.5, "in_HSE06": {"coupling_eV_per_u½Å": 0.0048, "coupling_taken_at": "C_Al–Zn_Al(-3)", "Sommerfeld_factor_at_300_K": 0.00023, "coefficient_at_300_K_cm³_per_s": 1.6e-13, "cross_section_cm²": {"150 K": 6.2e-22, "450 K": 3e-20}, "its_activation_energy_near_300_K_eV": 0.09}}, "hole_capture": {"reaction": "C_Al–Zn_Al(-3) + h⁺ → C_Al–Zn_Al(-2)", "centre": "attractive", "energy_released_eV": {"HSE06": 5.12, "DD-r²SCAN": 6.07, "HISS": 5.71, "r²SCAN": 4.33}, "barrier_on_the_curves_eV": {"HSE06": "over 2.5", "DD-r²SCAN": "over 2.5", "HISS": "over 2.5", "r²SCAN": "over 2.5"}, "Marcus's_barrier_eV": {"HSE06": 1.11, "DD-r²SCAN": 1.61, "HISS": 1.29, "r²SCAN": 0.9}, "emitted_light_eV": {"HSE06": 3.48, "DD-r²SCAN": 4.26, "HISS": 3.86, "r²SCAN": 2.91}, "its_width_at_0_K_eV": {"HSE06": 0.7, "DD-r²SCAN": 0.74, "HISS": 0.74, "r²SCAN": 0.67}, "absorbed_light_that_frees_the_carrier_eV": {"HSE06": 7.64, "DD-r²SCAN": 8.77, "HISS": 8.42, "r²SCAN": 6.5}, "doubts_on_the_cross_section": "In HSE06 the capture releases over three times its relaxation energy, where one vibration gives far too little, and other routes usually take over. An attractive centre often captures much faster through its hydrogen-like states.", "direct_multiphonon_cross_section_at_300_K_cm²": {"HSE06": "under 1e-24", "DD-r²SCAN": "under 1e-24", "HISS": "under 1e-24", "r²SCAN": "under 1e-24"}, "in_HSE06": {"coupling_eV_per_u½Å": 0.088, "coupling_taken_at": "C_Al–Zn_Al(-2)", "Sommerfeld_factor_at_300_K": 46.0}}, "agreement_between_methods": {"the_level_lies": {"in the gap's upper half": "HSE06, DD-r²SCAN, HISS and r²SCAN"}, "the_lower_barrier_on_the_curves_is": {"the electron's": "HSE06, DD-r²SCAN, HISS and r²SCAN"}, "the_electron's_capture_is": {"inverted": "HSE06, DD-r²SCAN, HISS and r²SCAN"}, "the_hole's_capture_is": {"inverted": "HSE06, DD-r²SCAN, HISS and r²SCAN"}, "range_of_λ_among_the_hybrids_as_percent_of_its_mean": 9}, "atoms_in_HSE06": {"orbital_that_takes_the_carrier": "By Löwdin's projections at x = 0.5 and one k-point, which can make like atoms differ, it has 38% on C1 (mostly p), 30% on O1 (mostly p) and 11% on Al2 (mostly p), and 0% on the half of the atoms that is furthest from the defect.", "bonds_and_near_distances_that_change_most_Å_from_-2_to_-3": ["Al2–C1 2.519 → 2.012", "C1–Zn1 2.708 → 2.382", "Al3–O12 2.023 → 1.954", "O14–Al2 1.802 → 1.866", "O13–Al1 1.790 → 1.849", "O9–Al1 1.971 → 2.025"], "columns": "atom | place at x = 0, in Å from the defect's middle | move to x = 1, in Å | moments at x = 0 and 1, in μB | Bader charges likewise", "nearest_atoms": ["O1 | 0.48 -0.43 -0.18 | 0.10 0.16 0.11 | 0.00 0.37 | -1.22 -1.07", "C1 | -0.27 -0.31 0.65 | -0.26 -0.11 -0.36 | 0.00 0.31 | 0.97 0.19", "Zn1 | -1.31 1.08 -1.42 | -0.01 -0.03 0.02 | 0.00 0.01 | 1.36 1.36", "O2 | -2.30 2.55 -2.10 | 0.00 -0.01 -0.01 | 0.00 0.00 | -1.64 -1.64", "O3 | 0.50 1.15 -2.10 | 0.00 0.02 0.00 | 0.00 0.00 | -1.63 -1.63", "O4 | -2.02 -0.62 -2.07 | -0.04 0.01 -0.03 | 0.00 0.01 | -1.64 -1.63", "Al1 | -1.32 1.14 1.56 | 0.08 -0.05 -0.07 | 0.00 0.08 | 2.58 2.56", "O5 | 0.28 -1.63 2.31 | 0.02 -0.05 0.07 | 0.00 0.00 | -1.63 -1.70", "O6 | 2.16 1.20 0.06 | 0.07 0.09 0.01 | 0.00 0.02 | -1.69 -1.69", "O7 | 2.62 -0.34 2.39 | 0.01 0.00 0.00 | 0.00 0.00 | -1.71 -1.71", "O8 | 1.95 -2.10 0.06 | -0.01 0.00 0.01 | 0.00 0.01 | -1.68 -1.69", "O9 | -2.74 1.03 0.19 | -0.04 0.02 -0.02 | 0.00 0.01 | -1.66 -1.66", "O10 | -0.52 2.30 0.20 | 0.01 0.03 -0.02 | 0.00 0.01 | -1.66 -1.67", "O11 | 0.27 1.03 2.44 | 0.02 0.00 0.00 | 0.00 0.01 | -1.65 -1.70", "Al2 | -1.36 -1.95 -0.91 | 0.00 0.07 0.09 | 0.00 0.09 | 2.57 2.55", "O12 | -2.90 -1.84 0.10 | -0.08 -0.03 0.00 | 0.00 0.01 | -1.72 -1.73", "O13 | -2.05 2.58 2.32 | 0.03 -0.03 -0.02 | 0.00 0.00 | -1.73 -1.73", "O14 | -2.07 -3.09 -2.11 | 0.02 0.02 0.03 | 0.00 0.00 | -1.73 -1.73", "Al3 | -3.72 -3.13 -1.23 | 0.01 0.01 0.01 | 0.00 0.00 | 2.58 2.58"]}, "curves_in_HSE06": {"columns": "x | Q in u½Å | the cell's energy in eV above its own minimum, of C_Al–Zn_Al(-2) | of C_Al–Zn_Al(-3). Brackets mark a point that the curve leaves out, as one charge's electrons are changing their state there or before it, and a dash one that wasn't obtained.", "points": ["-0.81 | -1.87 | 2.581 | –", "-0.61 | -1.41 | 1.403 | (4.399)", "-0.42 | -0.97 | 0.613 | 3.597", "-0.30 | -0.69 | 0.296 | 3.107", "0.00 | 0.00 | 0.000 | 2.124", "0.25 | 0.58 | 0.116 | 1.474", "0.50 | 1.16 | 0.344 | 0.836", "0.75 | 1.74 | 0.662 | 0.260", "1.00 | 2.32 | 1.248 | 0.000", "1.19 | 2.76 | 2.026 | 0.201", "1.33 | 3.08 | 2.789 | 0.614", "1.49 | 3.45 | 3.930 | 1.408", "1.65 | 3.83 | 5.416 | 2.605"]}, "host_crystal": {"primitive_cell_Å": ["-4.7596 0.0000 0.0000", "2.3798 -4.1219 0.0000", "-2.3798 1.3740 4.3321"], "supercell_matrix": [[-2, -3, -1], [0, 2, -1], [3, 0, -1]], "nearest_image_Å": 12.7, "means_over_directions_in_r²SCAN": {"optical_permittivity": 3.1, "static_permittivity": 10.1, "mean_longitudinal_optical_phonon_meV": 108}, "masses_of_one_band_and_valley_in_HSE06": {"electron": {"density_of_states": 0.38, "harmonic_mean": 0.38}, "hole": {"density_of_states": 2.1, "harmonic_mean": 0.9}}}, "notes_on_the_results": {"notes_with_values_in_HSE06_unless_they_name_another_method": ["This C_Al–Zn_Al(-2) lies 0.94 eV above the lowest that was found at that charge, and so is metastable. The level between the two charges' lowest states is at 6.05 eV from the valence band's edge.", "In the search for starts this pair at -2 lay above its separated parts at every Fermi level, so there it isn't bound, and would last only while they can't move.", "In HSE06 and r²SCAN the bound on the hole's barrier holds only on this straight line. Two parabolas with the mean relaxation energy would cross at under half that height, so a bent path may be far lower."]}, "run_times": ["HSE06 relaxation and search for lower electronic states in our DFT code, 4 runs (190 atoms): 18 to 30 s each on one H100.", "HSE06 in our DFT code: both charges' relaxations, the points of both curves, and the searches for lower electronic states (190 atoms): 151 s on one H100.", "HSE06 relaxation of the perfect supercell, and band edges in the primitive cell, in our DFT code (190 atoms): 22 s on one H200.", "HSE06 electron–phonon couplings with the band edges in our DFT code (190 atoms): 99 s on one H100.", "DD-r²SCAN in our DFT code: both charges' relaxations, the points of both curves, and the searches for lower electronic states (190 atoms): 227 s on one H100.", "DD-r²SCAN relaxation of the perfect supercell, and band edges in the primitive cell, in our DFT code (190 atoms): 14 s on one H200.", "HISS in our DFT code: both charges' relaxations, the points of both curves, and the searches for lower electronic states (190 atoms): 222 s on one H100.", "HISS relaxation of the perfect supercell, and band edges in the primitive cell, in our DFT code (190 atoms): 28 s on one H200.", "r²SCAN in our DFT code: both charges' relaxations, the points of both curves, and the searches for lower electronic states (190 atoms): 847 s on 32 vCPUs (AMD EPYC 9755).", "r²SCAN relaxation of the perfect supercell, and band edges in the primitive cell, in our DFT code (190 atoms): 12 s on 32 vCPUs (AMD EPYC)."]}